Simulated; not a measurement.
{"formula": "NiRhTeO6", "space_group": "P4_2nm", "property": "band gap", "method": {"name": "HSE06, without phonons or spin–orbit coupling", "program": "dft", "known_error": "In our tests on 44 magnetic insulators of 3d metals, HSE06 missed the measured gap, mostly an edge of absorption, by 0.7 eV on average, and was usually too wide."}, "notes": ["The least direct gap is taken within one spin.", "HSE06's band edges were sought on its k-mesh, at points where the ground state's bands lie at or near their edges, and where its own levels pointed to a narrower gap. So a place that symmetry doesn't fix is usually taken from those bands, and is only rough.", "Spin–orbit coupling, which is left out, may change this gap.", "An atomic sphere holds only a third to three quarters of a 4d or 5d ion's spin.", "Coordinates of k are in the reciprocal axes of the conventional cell.", "The remaining notes are on the crystal's structure and ground state.", "The magnetic orders were compared without spin–orbit coupling, which is strong on Rh, and can change which is lowest.", "r²SCAN+U can choose the wrong magnetic order, or give one to a crystal that really has none."], "caution": "Some of these results are doubtful; see the notes after them.", "values": {"band_gap_eV": 1.5, "gap_type": "indirect", "valence_top_at": "Γ", "conduction_bottom_at": "near k = (0.4, 0, 0)", "least_direct_gap_eV": 1.57, "least_direct_gap_at": "Γ", "band_gap_with_spin_orbit_eV": null, "sizes_of_the_largest_moments_within_atomic_spheres_μB": {"Ni": 1.72, "Rh": 0.58, "O": 0.13}}, "structure": {"cell": {"a": 4.571, "c": 9.202}, "sites": [["Ni", "2a", 0, 0, 0], ["Rh", "2a", 0, 0, 0.3333], ["Te", "2a", 0, 0, 0.667], ["O", "4c", 0.1907, 0.1907, 0.5031], ["O", "4c", 0.1962, 0.1962, 0.8298], ["O", "4c", 0.2003, 0.2003, 0.1677]], "relaxed_in": "r²SCAN+U (U = 2.4 eV on Ni)", "starting_structure": "a calculated one from the Alexandria database"}, "ground_state": {"method": "r²SCAN+U", "program": "dft", "energy_above_hull_meV_per_atom": 20, "band_gap_eV": 0.17, "band_gap_with_spin_orbit_eV": 0.18, "magnetic_order": "ferromagnetic", "kind_of_order_is_decided_in_this_method": false}, "notes_on_the_results": {"notes": ["Both edges belong to the minority spin.", "HSE06 can hold up moments and open a false gap in a compound of a 4d or 5d metal that is really a metal, as many ruthenates and molybdates are.", "HSE06 with spin–orbit coupling isn't set up here for magnets. The change that the coupling makes in r²SCAN+U would leave a gap of 1.51 eV, but what it does to this partly filled shell there needn't hold in HSE06.", "The remaining notes are on the crystal's structure and ground state.", "The magnetic order is undecided, since the lowest states are too close to rank with confidence.", "The gap depends on the order: in r²SCAN+U and on the same k-points, another state, with opposed spins and no net moment, has a gap that is 0.07 eV wider."]}, "run_times": {"this_property": ["HSE06 single point with band energies, 2 runs (18 atoms, 75 k-points, spin-polarised): 82 s (bands at 8 k-points) and 1.8 min (bands at 5 k-points) on 16 vCPUs (AMD EPYC)."]}}